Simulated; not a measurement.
{"formula": "MgFe2Al10", "space_group": "Cmcm", "property": "electric field gradients and quadrupole couplings", "method": {"name": "r²SCAN", "program": "dft", "known_error": "In our tests on 74 crystals, none a known magnet or with a U, 83 quadrupole couplings lay typically 10% from the measured ones, but small ones can be far off, and in four salts with nearly degenerate d orbitals Fe's Mössbauer splittings were mostly 1.6 to 3 times too large."}, "notes": ["The gradients are for atoms at rest. Vzz is the tensor's principal value of largest size. A coupling is the size of eQVzz/h, for the isotope's tabulated quadrupole moment Q (Stone, IAEA, INDC(NDS)-0833, 2021). A site's number counts its element's sites in the structure's order.", "The gradients are those of the magnetic state, whose order, uneven filling of the orbitals or slight distortion can give a site a gradient or an asymmetry that the structure's symmetry forbids. Where it makes a site's atoms differ, the largest is given. An NQR line leaves out the hyperfine field of that order, which would split it.", "The remaining notes are on the crystal's structure and ground state.", "r²SCAN puts the magnetic metals Cr, Fe and Co too low in energy beside many of their compounds, so one that has been made can seem unstable, most of all where that element is among its competing phases.", "r²SCAN can give a metal moments that are too large, or that the real one lacks, and can choose the wrong order."], "caution": "Some of these results are doubtful; see the notes after them.", "values": {"sites": {"Mg": {"Vzz_1e21_V_per_m2": -0.3, "asymmetry": 0.86, "isotope": "25Mg", "quadrupole_coupling_size_MHz": 1.44, "highest_NQR_line_MHz": 0.389}, "Fe": {"Vzz_1e21_V_per_m2": -1.1, "asymmetry": 0.88}, "Al1": {"Vzz_1e21_V_per_m2": -3.28, "asymmetry": 0.04, "Vzz_axis": "along b (towards a neighbouring Fe)", "isotope": "27Al", "quadrupole_coupling_size_MHz": 11.6, "highest_NQR_line_MHz": 3.49}, "Al2": {"Vzz_1e21_V_per_m2": 1.91, "asymmetry": 0.71, "Vzz_axis": "at 70° to its shortest bond (to Al)", "isotope": "27Al", "quadrupole_coupling_size_MHz": 6.76, "highest_NQR_line_MHz": 1.88}, "Al3": {"Vzz_1e21_V_per_m2": 3.02, "asymmetry": 0.2, "Vzz_axis": "at 55° to its shortest bond (to Al)", "isotope": "27Al", "quadrupole_coupling_size_MHz": 10.7, "highest_NQR_line_MHz": 3.19}, "Al4": {"Vzz_1e21_V_per_m2": -0.54, "asymmetry": 0.75, "Vzz_axis": "along c", "isotope": "27Al", "quadrupole_coupling_size_MHz": 1.91, "highest_NQR_line_MHz": 0.526}, "Al5": {"Vzz_1e21_V_per_m2": 3.28, "asymmetry": 0.56, "Vzz_axis": "at 88° to its shortest bond (to Fe)", "isotope": "27Al", "quadrupole_coupling_size_MHz": 11.6, "highest_NQR_line_MHz": 3.31}}}, "structure": {"cell": {"a": 8.895, "b": 10.054, "c": 8.824}, "sites": [["Mg", "4c", 0, 0.1304, 0.25], ["Fe", "8d", 0.25, 0.25, 0], ["Al", "8e", 0.2305, 0, 0], ["Al", "8f", 0, 0.1474, 0.5943], ["Al", "8f", 0, 0.3723, 0.0407], ["Al", "8g", 0.1541, 0.6277, 0.25], ["Al", "8g", 0.2214, 0.3591, 0.25]], "relaxed_in": "r²SCAN", "starting_structure": "a calculated one from the Alexandria database"}, "ground_state": {"method": "r²SCAN", "program": "dft", "energy_above_hull_meV_per_atom": 25, "magnetic_order": "antiferromagnetic"}, "notes_on_the_results": {"notes": ["By Löwdin's projections, Al1's p orbital along the axis of Vzz holds 0.85 electrons, and the two across it 0.71 each on average; Al3's p orbital along the axis of Vzz holds 0.65 electrons, and the two across it 0.81 each on average; Al5's p orbital along the axis of Vzz holds 0.70 electrons, and the two across it 0.82 each on average. These counts move charge from anions to cations, so they compare only between sites with like neighbours, and to about 0.03 electron. In our tests an imbalance of under 0.2 electron followed the gradient poorly.", "At Mg and Fe, a coarser mesh of k-points may change the gradient by up to a quarter, or by 0.04 × 10²¹ V/m² where it is small.", "Where the asymmetry is near 1, Vzz's sign and axis say little."]}, "run_times": {"this_property": ["r²SCAN single point with electric field gradients, 2 runs (52 atoms, spin-polarised): 2.3 min (72 k-points) and 3.7 min (128 k-points) on 16 vCPUs (AMD EPYC).", "r²SCAN single point (52 atoms, 120 k-points, spin-polarised): 3.1 min on 16 vCPUs (AMD EPYC).", "Together these used 2.4 vCPU-hours."]}}